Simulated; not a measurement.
{"formula": "Sn3SeS3", "space_group": "Cmcm", "property": "Mössbauer parameters", "of": {"nucleus": "119Sn"}, "method": {"name": "r²SCAN+rVV10", "program": "dft", "known_error": "In our tests its isomer shifts missed 27 measured ones by 0.12 mm/s on average, and its splittings were typically a quarter off, and too large for tin(II)."}, "notes": ["The parameters are for atoms at rest. Velocities are for the γ ray of 23.87 keV. The splitting has the sign of eQVzz, for the excited level's tabulated quadrupole moment Q of −132 mb (Stone, IAEA, INDC(NDS)-0833, 2021). A site's number counts its element's sites in the structure's order.", "The isomer shift is against CaSnO₃ or SnO₂, from the density at the nucleus by a straight line that is fitted to the measured shifts of 27 sites. How well it ranks similar crystals hasn't been tested.", "Spin–orbit coupling is left out, which can move the gradients at and beside Sn. In our tests it moved some heavy elements' by next to nothing, and Bi's in Bi₂Se₃ by over half.", "Where the asymmetry is near 1, the signs and Vzz's axis say little."], "values": {"sites": {"Sn1": {"isomer_shift_mm_per_s": 2.38, "quadrupole_splitting_mm_per_s": 0.86, "Vzz_1e21_V_per_m2": -9.21, "asymmetry": 0.91, "Vzz_axis": "along b (along its bonds to S and Se)"}, "Sn2": {"isomer_shift_mm_per_s": 3.29, "quadrupole_splitting_mm_per_s": 0.48, "Vzz_1e21_V_per_m2": -5.71, "asymmetry": 0.29, "Vzz_axis": "along its bonds to S and Se"}}, "mean_isomer_shift_mm_per_s": 2.99}, "structure": {"cell": {"a": 11.273, "b": 11.175, "c": 5.52}, "sites": [["Sn", "4c", 0, 0.1339, 0.25], ["Sn", "8g", 0.2456, 0.3763, 0.25], ["Se", "4c", 0, 0.3726, 0.25], ["S", "4c", 0, 0.8826, 0.25], ["S", "8g", 0.2382, 0.1243, 0.25]], "relaxed_in": "r²SCAN+rVV10", "starting_structure": "a calculated one from the Alexandria database"}, "ground_state": {"method": "r²SCAN+rVV10", "program": "dft", "energy_above_hull_meV_per_atom": 127, "magnetic_order": "none"}, "notes_on_the_results": {"notes": ["By Löwdin's projections, Sn1's valence shell holds 1.52 s and 1.87 p electrons, of which the p orbital along the axis of Vzz holds 0.67 electrons, and the two across it 0.60 each on average; Sn2's valence shell holds 1.73 s and 1.77 p electrons, of which the p orbital along the axis of Vzz holds 0.63 electrons, and the two across it 0.57 each on average. These counts move charge from anions to cations, so they compare only between sites with like neighbours, and to about 0.03 electron. In our tests an imbalance of under 0.2 electron followed the gradient poorly. In a few test crystals an s electron was worth about +3.6 mm/s of shift, and a p electron −0.4."]}, "run_times": {"this_property": ["r²SCAN+rVV10 single point with electric field gradients, 2 runs (14 atoms): 12 s (250 k-points) and 20 s (512 k-points) on 16 vCPUs (Intel Xeon).", "r²SCAN+rVV10 single point (14 atoms, 250 k-points): 22 s on 16 vCPUs (Intel Xeon).", "Together these used 14 vCPU-minutes."]}}